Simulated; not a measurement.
{"formula": "YNi2Si", "space_group": "P6_3/mmc", "property": "electric field gradients and quadrupole couplings", "method": {"name": "r²SCAN", "program": "our DFT code", "known_error": "In our tests on 74 crystals, 83 quadrupole couplings of various elements lay typically 10% from the measured ones, and within 25% four times in five, though small ones can be far off."}, "notes": ["The gradients are for atoms at rest. Vzz is the tensor's principal value of largest size. A coupling is the size of eQVzz/h, for the isotope's tabulated quadrupole moment Q (Stone, IAEA, INDC(NDS)-0833, 2021).", "The gradient at Ni is less sure than the known error says. In our repeats of gradients over 0.3 × 10²¹ V/m² that passed our other checks, our DFT code's and VASP's sizes differed by over a quarter at 17 of 48 sites of Ni and 12 of 44 of Ir, against 4% of all others."], "caution": "Some of these results are doubtful; see the notes after them.", "values": {"sites": {"Y": {"Vzz_1e21_V_per_m2": -7.49, "asymmetry": 0.0}, "Ni": {"Vzz_1e21_V_per_m2": 3.26, "asymmetry": 0.0, "Vzz_axis": "along c", "isotope": "61Ni", "quadrupole_coupling_size_MHz": 12.8, "highest_NQR_line_MHz": 6.39}, "Si": {"Vzz_1e21_V_per_m2": 4.2, "asymmetry": 0.0}}}, "structure": {"cell": {"a": 3.965, "c": 9.258}, "sites": [["Y", "2c", "1/3", "2/3", 0.25], ["Ni", "4f", "1/3", "2/3", 0.5526], ["Si", "2a", 0, 0, 0]], "relaxed_in": "r²SCAN", "starting_structure": "a calculated one from the Alexandria database"}, "ground_state": {"method": "r²SCAN", "program": "our DFT code", "energy_above_hull_meV_per_atom": 0, "magnetic_order": "none"}, "notes_on_the_results": {"notes": ["At Ni, a coarser mesh of k-points changes the gradient by 6%.", "By Löwdin's projections, Ni's d orbitals hold 8.90 electrons, and dxy + dx²−y² − (dxz + dyz)/2 − dz² is −0.10, with z along the axis of Vzz. These counts move charge from anions to cations, so they compare only between sites with like neighbours, and to about 0.03 electron. A positive imbalance makes Vzz more positive, but uneven p orbitals, which aren't counted, often outweigh it.", "At Y and Si, a coarser mesh of k-points may change the gradient by up to a quarter, or by 0.04 × 10²¹ V/m² where it is small."]}, "run_times": {"this_property": ["Our DFT code, r²SCAN single point with electric field gradients (8 atoms, 3,969 k-points): 16 s on 16 vCPUs (AMD EPYC).", "Our DFT code, r²SCAN single point with electric field gradients (8 atoms, 1,792 k-points): 25 s on 4 vCPUs (AMD EPYC).", "Our DFT code, r²SCAN single point (8 atoms, 882 k-points): 20 s on 4 vCPUs (AMD EPYC).", "Together these used 7.3 vCPU-minutes."]}}